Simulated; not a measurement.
{"material": "Au(001) on TiSi-ended Ti₅Si₃(0001) (Mn₅Si₃ structure)", "family": "metal films on ceramics with which they would react", "design": {"metal": "Au(001)", "substrate": "Ti5Si3(0001):TiSi"}, "interface": "Au(001) on TiSi-ended Ti₅Si₃(0001) (Mn₅Si₃ structure)", "metal_structure": "fcc", "model": "A clean film on a clean face, at 0 K. It is strained to a common cell with at least six of its atoms to a layer, and never to a smaller one or a multiple of that, even where the two lattices match, so it usually meets the face at many different sites. The work of adhesion is the work to part them, or twice the metal's surface energy if that is less. The contact angle follows from it by the Young–Dupré equation.", "method": "r²SCAN+rVV10 with PAW at 450 eV, in the DFT code. The learned potential PET-MAD searched for the face's reconstruction and the film's placing, and DFT relaxed the lowest that it found, with the ceramic's lower half held and the film's outer layers rigid. There is no dipole correction. Each material's crystal and surface energy, and an insulator's band edges, were calculated once beforehand, and aren't among this design's timed runs.", "check_against_measurements": {"summary": "This method failed its check. On 45 pairs that would react, changes in the work of adhesion were 1.3 J/m² from those of liquid drops, mostly read at second hand, where 0.45 was allowed and predicting none gives 0.94. Under half of the large changes had the right sign. The drops' works were divided by 0.78, for temperature. A real drop lies on the products of its reaction, while this film lies on the unreacted crystal. The angle was not scored, and the height and any barrier are unchecked.", "properties": {}}, "known_limit": "The work to part is the strained film's, while the metal's surface energy is the unstrained one. The contact angle, the cap on the work of adhesion and any interface energy therefore mix the two, and may be biased where the strain changes the film's area by over 5%, as it does in this cell. The size of that bias wasn't calculated.", "warnings": ["This face's ending names its highest atoms, or an ionic crystal's highest cation, which needn't make up its whole outer plane.", "To fit the cell, the film is strained by over 7% in one direction, far more than a thick film would hold. The work to part is that strained film's, while the metal's surface energy, which sets the contact angle and caps the work of adhesion, is the unstrained one."], "caution": "Some of these results are doubtful; see the notes after them.", "work_of_adhesion_J_per_m2": 2.78, "work_to_part_J_per_m2": 2.78, "work_to_part_before_sides_relax_J_per_m2": 3.17, "work_to_part_by_PET_MAD_J_per_m2": 2.33, "given_back_as_sides_relax_J_per_m2": {"film": 0.34, "ceramic": 0.06}, "contact_angle_degrees": 6, "metal_surface_energy_J_per_m2": 1.39, "ceramic_surface_energy_mean_of_both_faces_J_per_m2": 2.35, "first_layer_above_highest_ceramic_atom_angstrom": 1.99, "first_layer_to_nearest_ceramic_atom": {"Au–Ti": {"least_angstrom": 2.72, "mean_angstrom": 2.78, "film_atoms": 12, "film_atoms_near_the_least": 12, "near_means_within_angstrom": 0.35}, "Au–Si": {"least_angstrom": 2.42, "mean_angstrom": 2.58, "film_atoms": 12, "film_atoms_near_the_least": 10, "near_means_within_angstrom": 0.35}}, "in_the_top_angstrom_of_a_cell_of_the_bare_face": "3 Si and 3 Ti", "area_angstrom2": 95.7, "film_principal_strains": [0.0465, -0.0937], "angle_as_laid_between_film_shortest_in_plane_bond_and_face_shortest_repeat_degrees": 10.9, "k_mesh": [4, 2, 1], "crystals": ["Ti₅Si₃ is indexed in P63/mcm, with a = 7.432 Å, c = 5.100 Å, as DFT relaxed it. It started from the Crystallography Open Database's entry 1541130, which PET-MAD relaxed first."], "structure_relaxed_by_PET_MAD": {"cell_angstrom": [[-3.716, -6.436, 0.0], [11.148, -6.436, 0.0], [0.0, 0.0, 28.689]], "elements": ["Ti", "Ti", "Ti", "Ti", "Ti", "Ti", "Si", "Si", "Si", "Si", "Si", "Si", "Ti", "Ti", "Ti", "Ti", "Ti", "Ti", "Ti", "Ti", "Ti", "Ti", "Si", "Si", "Si", "Si", "Si", "Si", "Ti", "Ti", "Ti", "Ti", "Ti", "Ti", "Ti", "Ti", "Ti", "Ti", "Si", "Si", "Si", "Si", "Si", "Si", "Ti", "Ti", "Ti", "Ti", "Ti", "Ti", "Ti", "Ti", "Ti", "Ti", "Si", "Si", "Si", "Si", "Si", "Si", "Ti", "Ti", "Ti", "Ti", "Au", "Au", "Au", "Au", "Au", "Au", "Au", "Au", "Au", "Au", "Au", "Au", "Au", "Au", "Au", "Au", "Au", "Au", "Au", "Au", "Au", "Au", "Au", "Au", "Au", "Au", "Au", "Au", "Au", "Au", "Au", "Au", "Au", "Au", "Au", "Au", "Au", "Au", "Au", "Au", "Au", "Au", "Au", "Au", "Au", "Au", "Au", "Au"], "positions_angstrom": [[5.545, -6.485, 14.304], [-1.841, -6.368, 14.426], [6.472, -11.314, 14.307], [2.831, -4.774, 14.428], [-0.958, -1.556, 14.324], [2.846, -8.036, 14.324], [8.145, -6.442, 14.306], [0.794, -6.397, 14.458], [5.209, -9.038, 14.313], [1.489, -2.508, 14.451], [-2.316, -3.847, 14.377], [5.259, -3.925, 14.378], [7.419, -8.589, 13.178], [0.028, -8.555, 13.32], [7.432, -4.302, 13.178], [0.006, -4.252, 13.32], [9.291, -6.445, 11.877], [1.882, -6.426, 11.926], [4.635, -8.046, 11.88], [0.919, -1.58, 11.922], [-2.793, -4.838, 11.914], [4.639, -4.836, 11.917], [6.632, -6.443, 11.84], [-0.778, -6.422, 11.93], [5.966, -10.349, 11.836], [2.255, -3.881, 11.93], [-1.454, -2.539, 11.878], [2.242, -8.962, 11.879], [7.422, -4.286, 10.577], [0.01, -4.292, 10.613], [7.438, -8.587, 10.576], [3.707, -2.136, 10.614], [5.573, -6.436, 9.332], [-1.859, -6.436, 9.332], [6.503, -11.264, 9.332], [2.787, -4.828, 9.332], [-0.929, -1.608, 9.332], [2.787, -8.044, 9.332], [8.233, -6.436, 9.332], [0.801, -6.436, 9.332], [5.173, -8.96, 9.332], [1.457, -2.524, 9.332], [-2.259, -3.912, 9.332], [5.173, -3.912, 9.332], [7.432, -8.581, 8.001], [-0.0, -8.581, 8.001], [7.432, -4.291, 8.001], [0.001, -4.291, 8.001], [9.273, -6.436, 6.938], [1.842, -6.436, 6.938], [4.653, -8.059, 6.937], [0.937, -1.623, 6.937], [-2.778, -4.812, 6.937], [4.653, -4.812, 6.937], [6.639, -6.436, 6.653], [-0.793, -6.436, 6.653], [5.971, -10.341, 6.653], [2.255, -3.905, 6.653], [-1.462, -2.532, 6.656], [2.254, -8.968, 6.656], [3.715, -10.726, 5.5], [-0.001, -4.29, 5.5], [7.432, -8.581, 5.5], [0.0, -8.581, 5.5], [4.698, -8.033, 16.516], [1.144, -11.637, 16.61], [3.765, -10.652, 15.955], [7.912, -11.267, 16.619], [3.74, -14.952, 15.954], [5.534, -12.828, 16.517], [8.099, -14.06, 16.533], [10.673, -12.884, 16.881], [6.81, -16.601, 16.174], [9.503, -16.5, 16.883], [0.781, -8.826, 16.169], [-1.37, -12.877, 16.541], [1.775, -7.833, 18.88], [-0.023, -10.861, 19.015], [2.787, -10.434, 18.726], [5.463, -9.802, 18.728], [0.865, -13.536, 19.013], [3.652, -13.059, 18.748], [6.43, -12.456, 19.009], [9.19, -11.893, 19.02], [4.459, -15.683, 18.724], [7.218, -15.257, 18.883], [10.062, -14.643, 18.97], [8.312, -17.933, 18.971], [3.624, -8.736, 21.138], [1.766, -11.954, 21.138], [4.553, -11.418, 21.138], [7.34, -10.882, 21.138], [2.695, -14.636, 21.138], [5.482, -14.1, 21.138], [8.269, -13.563, 21.138], [11.056, -13.027, 21.138], [6.411, -16.781, 21.138], [9.198, -16.245, 21.138], [0.838, -9.273, 21.138], [-1.02, -12.491, 21.138], [1.766, -7.664, 23.189], [-0.092, -10.882, 23.189], [2.695, -10.345, 23.189], [5.482, -9.809, 23.189], [0.838, -13.563, 23.189], [3.624, -13.027, 23.189], [6.411, -12.491, 23.189], [9.198, -11.954, 23.189], [4.553, -15.709, 23.189], [7.34, -15.172, 23.189], [10.127, -14.636, 23.189], [8.269, -17.854, 23.189]]}, "structure_relaxed_by_DFT": {"cell_angstrom": [[-3.716, -6.436, 0.0], [11.148, -6.436, 0.0], [0.0, 0.0, 28.689]], "elements": ["Ti", "Ti", "Ti", "Ti", "Ti", "Ti", "Si", "Si", "Si", "Si", "Si", "Si", "Ti", "Ti", "Ti", "Ti", "Ti", "Ti", "Ti", "Ti", "Ti", "Ti", "Si", "Si", "Si", "Si", "Si", "Si", "Ti", "Ti", "Ti", "Ti", "Ti", "Ti", "Ti", "Ti", "Ti", "Ti", "Si", "Si", "Si", "Si", "Si", "Si", "Ti", "Ti", "Ti", "Ti", "Ti", "Ti", "Ti", "Ti", "Ti", "Ti", "Si", "Si", "Si", "Si", "Si", "Si", "Ti", "Ti", "Ti", "Ti", "Au", "Au", "Au", "Au", "Au", "Au", "Au", "Au", "Au", "Au", "Au", "Au", "Au", "Au", "Au", "Au", "Au", "Au", "Au", "Au", "Au", "Au", "Au", "Au", "Au", "Au", "Au", "Au", "Au", "Au", "Au", "Au", "Au", "Au", "Au", "Au", "Au", "Au", "Au", "Au", "Au", "Au", "Au", "Au", "Au", "Au", "Au", "Au"], "positions_angstrom": [[5.61, -6.483, 14.263], [-1.81, -6.385, 14.336], [6.443, -11.256, 14.264], [2.808, -4.76, 14.335], [-0.977, -1.609, 14.293], [2.811, -8.086, 14.292], [8.17, -6.443, 14.268], [0.815, -6.418, 14.426], [5.199, -9.018, 14.269], [1.466, -2.504, 14.429], [-2.325, -3.877, 14.396], [5.236, -3.95, 14.393], [7.434, -8.597, 13.192], [0.021, -8.577, 13.316], [7.418, -4.296, 13.192], [-0.008, -4.27, 13.316], [9.324, -6.442, 11.836], [1.869, -6.436, 11.869], [4.623, -8.019, 11.836], [0.924, -1.599, 11.87], [-2.802, -4.838, 11.865], [4.642, -4.846, 11.865], [6.658, -6.444, 11.837], [-0.782, -6.431, 11.897], [5.955, -10.328, 11.838], [2.254, -3.893, 11.898], [-1.46, -2.547, 11.859], [2.24, -8.974, 11.86], [7.426, -4.288, 10.573], [0.006, -4.295, 10.606], [7.438, -8.586, 10.573], [3.71, -2.142, 10.607], [5.573, -6.436, 9.332], [-1.859, -6.436, 9.332], [6.503, -11.264, 9.332], [2.787, -4.828, 9.332], [-0.929, -1.608, 9.332], [2.787, -8.044, 9.332], [8.233, -6.436, 9.332], [0.801, -6.436, 9.332], [5.173, -8.96, 9.332], [1.457, -2.524, 9.332], [-2.259, -3.912, 9.332], [5.173, -3.912, 9.332], [7.432, -8.581, 8.001], [-0.0, -8.581, 8.001], [7.432, -4.291, 8.001], [0.001, -4.291, 8.001], [9.273, -6.436, 6.938], [1.842, -6.436, 6.938], [4.653, -8.059, 6.937], [0.937, -1.623, 6.937], [-2.778, -4.812, 6.937], [4.653, -4.812, 6.937], [6.639, -6.436, 6.653], [-0.793, -6.436, 6.653], [5.971, -10.341, 6.653], [2.255, -3.905, 6.653], [-1.462, -2.532, 6.656], [2.254, -8.968, 6.656], [3.715, -10.726, 5.5], [-0.001, -4.29, 5.5], [7.432, -8.581, 5.5], [0.0, -8.581, 5.5], [4.705, -8.042, 16.43], [1.196, -11.678, 16.586], [3.773, -10.663, 15.997], [7.862, -11.239, 16.588], [3.736, -14.934, 15.999], [5.539, -12.817, 16.433], [8.104, -14.002, 16.49], [10.724, -12.855, 16.712], [6.74, -16.514, 16.274], [9.513, -16.447, 16.711], [0.902, -8.852, 16.27], [-1.318, -12.852, 16.491], [1.776, -7.806, 18.792], [-0.065, -10.843, 18.882], [2.777, -10.413, 18.687], [5.475, -9.856, 18.477], [0.851, -13.555, 18.915], [3.596, -13.06, 18.492], [6.418, -12.479, 18.915], [9.224, -11.914, 18.882], [4.461, -15.676, 18.689], [7.22, -15.238, 18.794], [10.078, -14.623, 18.813], [8.311, -17.894, 18.813], [3.623, -8.744, 20.955], [1.766, -11.962, 20.955], [4.552, -11.425, 20.955], [7.339, -10.889, 20.955], [2.694, -14.643, 20.955], [5.481, -14.107, 20.955], [8.268, -13.571, 20.955], [11.055, -13.034, 20.955], [6.41, -16.789, 20.955], [9.197, -16.252, 20.955], [0.836, -9.28, 20.955], [-1.021, -12.498, 20.955], [1.765, -7.671, 23.005], [-0.092, -10.889, 23.005], [2.694, -10.353, 23.005], [5.481, -9.816, 23.005], [0.836, -13.571, 23.005], [3.623, -13.034, 23.005], [6.41, -12.498, 23.005], [9.197, -11.962, 23.005], [4.552, -15.716, 23.005], [7.339, -15.18, 23.005], [10.126, -14.643, 23.005], [8.268, -17.861, 23.005]]}, "notes_on_the_results": {"warnings": ["The first layer's atoms have moved sideways against one another by 0.8 Å in rms, so that layer has turned or rearranged under the rest of the film, and the results are for that structure. In PET-MAD this placing takes 2.33 J/m² to part, against a median of 2.27 for all 16.", "By PET-MAD's energies of known phases, these two would react, by 0.08 eV an atom. This is their contact before any new phase has grown."]}, "run_times": ["search of a film's placings with PET-MAD (112 atoms): 94 s on 16 vCPUs (AMD EPYC).", "r²SCAN+rVV10 relaxation of a slab, 5 runs (48 to 112 atoms): 76 to 1,286 s each on 16 vCPUs (AMD EPYC, Intel Xeon)."]}